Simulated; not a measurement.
{"formula": "SrCaAu", "space_group": "Pnma", "property": "Bader charges", "method": {"name": "r²SCAN, with Bader's analysis of the density", "program": "our DFT code", "known_error": "In our tests on over 100 crystals, our DFT code's and VASP's mean charges of an element differed by 0.01 e in the median, and by about 0.3 e at most, in perchlorates, where our DFT code's match a calculation with all the electrons."}, "notes": ["A Bader charge is not an oxidation state: in a salt it's usually smaller, and in an alloy it also counts how the atoms share the space.", "Our own script averages the atoms' charges, and gives any maximum of the density on a bond between two like atoms of a non-metal or metalloid to those atoms.", "Electrons between the atoms, as in an electride, count as an atom's unless the density has a maximum there.", "The values leave out spin–orbit coupling."], "structure": {"cell": {"a": 8.23, "b": 4.744, "c": 9.699}, "sites": [["Sr", "4c", 0.0253, 0.25, 0.1714], ["Ca", "4c", 0.143, 0.25, 0.5655], ["Au", "4c", 0.2701, 0.25, 0.8758]], "relaxed_in": "r²SCAN", "starting_structure": "a guess, made by putting other elements into another crystal's structure, and relaxing or resizing it with learned potentials"}, "values": {"mean_charges_e": {"Sr": 1.24, "Ca": 1.22, "Au": -2.46}, "mean_basin_volumes_Å3": {"Sr": 23.8, "Ca": 17.6, "Au": 53.3}}, "ground_state": {"method": "r²SCAN", "program": "our DFT code", "energy_above_hull_meV_per_atom": 8, "magnetic_order": "none"}, "notes_on_the_results": {"notes": ["The remaining notes are on the crystal's structure and ground state.", "The crystal lies 8 meV per atom above another structure of this formula, one from Alexandria in space group Pbca."]}, "run_times": {"this_property": ["Our DFT code, r²SCAN single point with Bader charges (12 atoms, 240 k-points): 14 s on 16 vCPUs (AMD EPYC)."]}}